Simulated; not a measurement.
{"formula": "Ti4SnON2", "space_group": "P-6m2", "property": "relaxed structure and formation energy", "method": {"name": "r²SCAN", "program": "dft", "known_error": "On compounds other than oxides and halides in our tests, it missed measured formation enthalpies by 0.06 eV per atom and volumes by 1.6% on average. Its competing phases and elements may have used any of our builds. Put on one zero, their energies agreed within 0.13 meV per atom in nine of ten, but about one magnetic run in fifty ended in another state."}, "notes": ["A learned potential took the relaxation's first steps, and DFT finished it. No distortion of lower symmetry was looked for, except any that an order of spins or orbitals brings, so the crystal may be unstable against one.", "The values with spin–orbit coupling rest on a further run, with no atom moved. All the others leave it out.", "The hull is built from a list of measured and predicted phases of these elements, in the same method. Most of those were relaxed by a learned potential and then loosely by DFT, which in a few left the potential's cell as it was.", "In our tests the cohesive energies of 22 transition metals missed by 0.4 eV per atom on average, and a compound carries its elements' errors in proportion.", "The states at the Fermi level are averaged over about 0.1 eV.", "A label such as Ti1 counts that element's sites, in the structure's order.", "Our list of phases has no other structure of this formula, so none was compared."], "structure": {"cell": {"a": 3.063, "c": 11.831}, "sites": [["Ti", "2g", 0, 0, 0.3821], ["Ti", "2h", "1/3", "2/3", 0.1981], ["Sn", "1a", 0, 0, 0], ["O", "1d", "1/3", "2/3", 0.5], ["N", "2i", "2/3", "1/3", 0.2908]], "relaxed_in": "r²SCAN", "before_relaxation": {"source": "a calculated one from the Open Quantum Materials Database", "space_group": "P-6m2", "cell": {"a": 3.069, "c": 11.845}, "sites": [["Ti", "2g", 0, 0, 0.3824], ["Ti", "2h", "1/3", "2/3", 0.1979], ["Sn", "1a", 0, 0, 0], ["O", "1d", "1/3", "2/3", 0.5], ["N", "2i", "2/3", "1/3", 0.2899]]}}, "values": {"formation_energy_eV_per_atom": -1.725, "energy_above_hull_meV_per_atom": 52, "cohesive_energy_eV_per_atom": 6.03, "band_gap_eV": 0.0, "states_at_fermi_level_per_eV_per_atom": 0.53, "unenhanced_sommerfeld_coefficient_mJ_per_K2_per_mol_of_atoms": 1.24, "density_g_per_cm3": 6.12, "volume_Å3_per_atom": 12.01, "magnetic_order": "none", "formation_energy_with_spin_orbit_eV_per_atom": -1.725, "band_gap_with_spin_orbit_eV": 0.0, "states_at_fermi_level_with_spin_orbit_per_eV_per_atom": 0.53, "dimensions_of_bonding": 3, "is_polar": false, "nearest_neighbours_Å": {"Ti–N": 2.07, "Ti–O": 2.25, "Ti–Sn": 2.94}, "neighbours": {"Ti1": "3 N at 2.07 Å, 3 O at 2.25 Å and 10 Ti (1 at 2.79, 3 at 2.80 and 6 at 3.06 Å) [TiN₃O₃ octahedron, angles 86 to 95°]", "Ti2": "3 N at 2.08 Å, 9 Ti (3 at 2.80 and 6 at 3.06 Å) and 3 Sn at 2.94 Å", "Sn": "6 Ti at 2.94 Å and 6 Sn at 3.06 Å [anticuboctahedron]", "O": "6 Ti at 2.25 Å", "N": "6 Ti (3 at 2.07 and 3 at 2.08 Å)"}, "lowest_mixture_of_other_formulas": [{"formula": "Ti6N5", "space_group": "C2/m", "share_of_atoms": 0.55, "formation_energy_eV_per_atom": -1.854, "structure_is_from": "Alexandria"}, {"formula": "TiO", "space_group": "P-62m", "share_of_atoms": 0.25, "formation_energy_eV_per_atom": -2.804, "structure_is_from": "the Materials Project"}, {"formula": "Ti2Sn3", "space_group": "Cmce", "share_of_atoms": 0.188, "formation_energy_eV_per_atom": -0.303, "structure_is_from": "the Materials Project"}, {"formula": "Sn", "share_of_atoms": 0.013}], "energy_above_that_mixture_meV_per_atom": 52}, "notes_on_the_results": {"notes": ["Through its 3 O and 3 N, Ti1 shares a face with 1 Ti, edges with 9 Ti, and corners with 9 Ti (Ti–O/N–Ti 134 to 180°). Through its 3 N, Ti2 shares edges with 3 Ti, and corners with 9 Ti (Ti–N–Ti 95 to 180°). That count leaves out Sn.", "The formation energy is relative to ω-Ti (lower in r²SCAN than its usual form), grey Sn, O₂ molecules and N₂ molecules.", "No lower state came from starting with parallel or opposed spins."]}, "run_times": {"relaxation_and_ground_state": ["The learned potential PET-MAD, first guess at the structure, which DFT may not use (8 atoms): 15 s on 4 vCPUs (AMD EPYC).", "r²SCAN single point, 9 runs (8 atoms): from 8 s (432 k-points, light settings) to 16 s (432 k-points, spin-polarised, light settings) on 4 vCPUs (AMD EPYC), summing to 1.9 min.", "r²SCAN single point, 2 runs (16 atoms, 216 k-points, spin-polarised, light settings): 11 to 13 s each on 16 vCPUs (AMD EPYC).", "r²SCAN relaxation (8 atoms, 576 k-points, 6 steps): 18 s on 4 vCPUs (AMD EPYC).", "r²SCAN relaxation (8 atoms, 1,280 k-points, 5 steps): 12 s on 16 vCPUs (AMD EPYC).", "r²SCAN single point with band energies (8 atoms, 676 k-points, bands at 204 k-points): 17 s on 4 vCPUs (AMD EPYC).", "r²SCAN single point with density of states (8 atoms, 300 k-points, 2,400-point k-mesh for the density of states): 16 s on 4 vCPUs (AMD EPYC).", "r²SCAN+SOC single point with density of states (8 atoms, 300 k-points, 2,400-point k-mesh for the density of states): 13 s on 16 vCPUs (AMD EPYC).", "Together these used 25 vCPU-minutes."]}}